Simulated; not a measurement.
{"formula": "MgZnSe2", "space_group": "R3m", "property": "piezoelectric response", "method": {"name": "r²SCAN+rVV10, from the Berry phases and stresses of strained cells, the Born charges and the vibrations at Γ, at 0 K, with the response to a field in r²SCAN", "program": "dft", "known_error": "In our tests of r²SCAN on three crystals like wurtzite, d₃₃ was 2 to 20% from the measured one, and a soft crystal's coefficients, or those whose electrons' and atoms' parts largely cancel, can be much further off."}, "notes": ["The coefficients are the independent ones of one domain, in Voigt's notation, with x along a and y in the plane of a and b. e is for a held strain, and d for a free crystal.", "The remaining notes are on the crystal's structure and ground state.", "The gap in r²SCAN+rVV10 is typically 20 to 30% too narrow, by our tests."], "caution": "Some of these results are doubtful; see the notes after them.", "values": {"largest_longitudinal_e_C_per_m2": 0.17, "largest_longitudinal_d_pC_per_N": 2.9, "largest_shear_d_pC_per_N": 5.6, "size_of_hydrostatic_d_pC_per_N": 0.1, "largest_longitudinal_g_mV_m_per_N": 39.6, "largest_thickness_coupling_k2_percent": 0.4, "largest_shear_thickness_coupling_k2_percent": 0.9, "largest_clamped_film_e31f_C_per_m2": 0.18, "largest_harvesting_figure_GPa": 0.4, "e_C_per_m2": {"e15": -0.11, "e22": -0.1, "e31": -0.08, "e33": 0.16}, "d_pC_per_N": {"d15": -5.1, "d22": -1.1, "d31": -1.3, "d33": 2.5}, "elastic_constants_GPa": {"C11": 93.5, "C12": 42.5, "C13": 37.1, "C33": 103, "C44": 17.7, "C14": -8.0}}, "structure": {"cell": {"a": 4.084, "c": 20.106}, "sites": [["Mg", "3a", 0, 0, 0], ["Zn", "3a", 0, 0, 0.5001], ["Se", "3a", 0, 0, 0.1279], ["Se", "3a", 0, 0, 0.6216]], "relaxed_in": "r²SCAN+rVV10", "starting_structure": "a calculated one from the Alexandria database"}, "ground_state": {"method": "r²SCAN+rVV10", "program": "dft", "energy_above_hull_meV_per_atom": 32, "magnetic_order": "none"}, "notes_on_the_results": {"notes": ["The longitudinal e is largest in size along (x, y, z) = (0.00, 0.93, 0.37), at −0.17 C/m². Of that, +0.63 comes from the electrons with the atoms held, and −0.80 from the atoms' shifts.", "A plate's most nearly longitudinal thickness vibration has a coupling k² of up to 0.4%, with the plate's normal along (x, y, z) = (0.00, 0.92, 0.39). Along it, the static permittivity with the cell held is 8.1, and the stiffness against stretching is 98 GPa. A shear thickness vibration's k² is up to 0.9%, with the normal along (x, y, z) = (0.00, 0.55, 0.84). Its motion is along (x, y, z) = (0.00, 0.86, −0.51), with an e of 0.14 C/m² in size and a stiffness at zero field of 31.3 GPa. The static permittivity along that normal is 7.9.", "In a film that its substrate holds in the plane, the transverse coefficient e₃₁,f, which is the charge on its faces for a stretch in the plane, is up to 0.18 C/m² in size, with the film's normal along (x, y, z) = (0.00, −0.85, 0.53). With that normal, e₃₁,f is +0.18 C/m² for a stretch along (x, y, z) = (0.00, 0.53, 0.85), against −0.11 for one across that. Of the +0.18, −0.54 comes from the electrons with the atoms held, and +0.72 from the atoms' shifts. The harvesting figure e₃₁,f²/ε is up to 0.4 GPa, with the normal along (x, y, z) = (0.00, −0.84, 0.54), where the film's relative permittivity is 8.1.", "In size, the largest longitudinal d is 2.9 pC/N, along (x, y, z) = (0.00, 0.90, 0.43). The largest voltage coefficient g of a plate with electrodes on its faces, which is d over the free crystal's permittivity, both along its normal, is 39.6 mV m/N, along (x, y, z) = (0.00, 0.90, 0.44). The largest shear coefficient of any cut is 5.6 pC/N in size, with the field along a, and the shear in a plane that contains the field. The hydrostatic coefficient, which is the polarisation that an equal pressure on all sides gives, is 0.1 pC/N in size. For a field along the polar axis, in whichever sense gives the larger result, the least of the three principal strain coefficients is −1.3 pC/N.", "The electrons' and the atoms' parts largely cancel, so e and the figures that follow from it are rough.", "The remaining notes are on the crystal's structure and ground state.", "Another structure of this formula, one from Alexandria in space group Pna2_1, lies 8 meV per atom below the crystal."]}, "run_times": {"this_property": ["r²SCAN+rVV10 finite-difference Γ-point phonons with their ground state (4 atoms, 196 k-points): 17 s on 16 vCPUs (AMD EPYC).", "r²SCAN DFPT permittivity and Born charges with their ground state (4 atoms, 196 k-points, further k-points of its own for the field's response): 39 s on 4 vCPUs (AMD EPYC).", "r²SCAN+rVV10 single point with Berry-phase polarisation, 5 runs (4 atoms, 6×6×6 k-mesh): 27 to 44 s each on 4 vCPUs (AMD EPYC), summing to 3.3 min.", "Together these used 20 vCPU-minutes."]}}